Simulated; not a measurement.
{"formula": "Li2NbF6", "space_group": "P-31m", "property": "vacancy", "of": {"defect": "F vacancy", "charge": 0}, "method": {"name": "r²SCAN supercell, relaxed in a fixed cell", "program": "dft", "known_error": "In 25 pure metals the vacancy's energy was 0.3 eV from the measured one on average and up to 1.1 eV off, and five vacancies other than O's in compounds with a gap were 0.2 to 1.1 eV too low; no alloy or metallic compound was checked, and of magnetic compounds only two oxides, whose O vacancies were 0.3 and 0.9 eV too high."}, "notes": ["It is in an antiferromagnetic supercell of 108 atoms that repeats every 9.9 Å.", "In the compound the chemical potential of F is at most its element's, and wherever it is lower, the vacancy costs less by as much.", "Only the neutral defect was calculated, though in a crystal with a gap a charged one may cost less.", "The remaining notes are on the crystal's structure and ground state.", "r²SCAN can choose the wrong magnetic order, or give one to a crystal that really has none."], "caution": "The crystal's structure or ground state is in some doubt; see the notes after the results.", "values": {"formation_energy_with_its_atom_put_in_its_element_eV": 5.87, "the_same_with_no_atom_moved_eV": 6.39, "element_as": "F₂ molecules", "change_of_net_moment_muB": 1.0}, "structure": {"cell": {"a": 4.914, "c": 4.628}, "sites": [["Li", "2c", "1/3", "2/3", 0], ["Nb", "1b", 0, 0, 0.5], ["F", "6k", 0.3251, 0, 0.2429]], "relaxed_in": "r²SCAN", "starting_structure": "a measured one from the Crystallography Open Database"}, "ground_state": {"method": "r²SCAN", "program": "dft", "energy_above_hull_meV_per_atom": 2, "magnetic_order": "antiferromagnetic", "kind_of_order_is_decided_in_this_method": false}, "notes_on_the_results": {"notes": ["A magnetic order or a slight distortion makes its F atoms unlike, and this is the cheapest that was calculated.", "Relaxing moves the nearest atoms: 1 Nb by 0.12 Å outwards; 2 Li by 0.26 Å outwards.", "The crystal's gap in r²SCAN is 0.74 eV, and the vacancy leaves 2.0 electrons in it, about 0.3 eV above the valence band.", "A learned potential (PET-OMat) gave DFT its first guesses, and found no other low minimum by pushing the atoms around this vacancy. Also relaxed: another F, at the same energy (its largest move is Li's 0.28 Å and its highest filled level lies about 0.3 eV above the valence band); a third F, 0.04 eV higher (its largest move is F's 0.24 Å and its highest filled level lies about 0.3 eV above the valence band); a fourth F, 0.05 eV higher (its largest move is F's 0.24 Å and its highest filled level lies about 0.3 eV above the valence band).", "The remaining notes are on the crystal's structure and ground state.", "The magnetic order is undecided, since the lowest states are too close to rank with confidence.", "In its magnetic order, a distortion strains the crystal by up to 1.5% and shifts atoms by up to 0.02 Å, which is averaged out in the structure that is given.", "Without a U, the gap in r²SCAN of a compound with moments on an open d shell can be several times too narrow."]}, "run_times": {"this_property": ["The learned potential PET-OMat, relaxations of a supercell with a vacancy (107 atoms, 4 defect positions): 4.2 min on 16 vCPUs (AMD EPYC).", "r²SCAN relaxation in a fixed cell, 5 runs (12 k-points, spin-polarised): from 4.0 min (107 atoms, 12 steps) to 5.5 min (107 atoms, 10 steps) on 16 vCPUs (AMD EPYC), summing to 24 min.", "r²SCAN single point, 14 runs (spin-polarised): from 9 s (36 atoms, 36 k-points) to 7.5 min (107 atoms, 40 k-points) on 16 vCPUs (AMD EPYC), summing to 42 min.", "Together these used 19 vCPU-hours.", "Its runs, timed or not, include those on the perfect crystal, but not any shared ones behind its element's energy."]}}